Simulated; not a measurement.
{"formula": "Sb3TeS6", "space_group": "P2_1/m", "property": "band gap", "method": {"name": "HSE06, without phonons or spin–orbit coupling, but for the values that name the coupling", "program": "dft", "known_error": "In our tests HSE06 closed several narrow gaps, of up to 0.3 eV, and an optical one of 0.75 eV. A zero can also be false where the real crystal has a lower symmetry."}, "notes": ["The calculation keeps the crystal's symmetry, so it could miss a gap that needs orbitals or charges to order, or atoms to pair."], "values": {"band_gap_eV": 0.0, "band_gap_with_spin_orbit_eV": 0.0}, "structure": {"cell": {"a": 12.329, "b": 4.098, "c": 11.532, "beta": 114.3}, "sites": [["Sb", "2e", 0.0634, 0.25, 0.3544], ["Sb", "2e", 0.4018, 0.25, 0.8579], ["Sb", "2e", 0.6397, 0.25, 0.5379], ["Te", "2e", 0.8431, 0.25, 0.016], ["S", "2e", 0.0443, 0.25, 0.8927], ["S", "2e", 0.2386, 0.25, 0.2982], ["S", "2e", 0.4353, 0.25, 0.0828], ["S", "2e", 0.4885, 0.25, 0.6277], ["S", "2e", 0.762, 0.25, 0.1745], ["S", "2e", 0.8737, 0.25, 0.4983]], "relaxed_in": "r²SCAN+rVV10", "starting_structure": "a calculated one from the Alexandria database"}, "ground_state": {"method": "r²SCAN+rVV10", "program": "dft", "energy_above_hull_meV_per_atom": 102, "band_gap_eV": 0.0, "band_gap_with_spin_orbit_eV": 0.0, "magnetic_order": "none"}, "notes_on_the_results": {"notes": ["When HSE06 is made self-consistent with spin–orbit coupling, there is still no gap."]}, "run_times": {"this_property": ["HSE06 single point with band energies (20 atoms, 36 k-points, bands at 9 k-points): 87 min on 32 vCPUs (AMD EPYC).", "r²SCAN+SOC single point with band energies (20 atoms, 60 k-points, with a search for the band edges over many further k-points): 89 s on 16 vCPUs (AMD EPYC).", "HSE06+SOC single point with band energies (20 atoms, 36 k-points, bands at 2 k-points): 2.7 h on 16 vCPUs (AMD EPYC).", "r²SCAN single point (20 atoms, 18 k-points): 14 s on 4 vCPUs (AMD EPYC).", "r²SCAN single point (20 atoms, 168 k-points): 16 s on 16 vCPUs (AMD EPYC).", "r²SCAN single point with band energies (20 atoms, 90 k-points, bands at 140 k-points): 28 s on 16 vCPUs (AMD EPYC).", "Together these used 90 vCPU-hours."]}}